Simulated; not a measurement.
{"formula": "Ge4TeSe3", "space_group": "R3m", "property": "surface energy and band edges", "of": {"face": "(0 1 -1 2)", "terminations": ["half a plane of Te, with half a plane of Se at 0.12 Å and 2 Ge at 1.90 Å beneath it as cut", "half a plane of Se, with half a plane of Te at 0.12 Å and 2 Ge at 0.39 Å beneath it as cut"]}, "method": {"name": "r²SCAN+rVV10 on a slab", "program": "dft"}, "notes": ["The cut isn't flat, but goes round some atoms.", "The slab's two sides differ, so its energy and stress are their means, and any pair of numbers is in the order of the terminations.", "The slab is bare and stoichiometric. A learned potential (PET-OMat) chose its cut.", "The values leave out spin–orbit coupling.", "The remaining notes are on the crystal's structure and ground state.", "The ground state's two gaps alone don't show whether spin–orbit coupling has inverted the bands.", "With spin–orbit coupling a gap in r²SCAN+rVV10 is usually too narrow, unless the bands are inverted, so it needn't be nearer the real one than the gap without."], "caution": "Some of these results are doubtful; see the notes after them.", "values": {"mean_surface_energy_J_per_m2": null, "ionisation_energy_eV": null, "electron_affinity_eV": null}, "structure": {"cell": {"a": 7.955, "c": 10.702}, "sites": [["Ge", "3a", 0, 0, 0], ["Ge", "9b", 0.1599, 0.8401, 0.3338], ["Te", "3a", 0, 0, 0.5296], ["Se", "9b", 0.1672, 0.8328, 0.8763]], "relaxed_in": "r²SCAN+rVV10", "starting_structure": "an ordered model of a disordered alloy, made by putting other elements into a structure from the Materials Project or the Crystallography Open Database and relaxing it with the learned potential PET-OMat", "slab": {"atoms": 80, "thickness_A": 21.1, "surface_cell": {"a": 7.96, "b": 11.63, "gamma": 90.0}}}, "ground_state": {"method": "r²SCAN+rVV10", "program": "dft", "energy_above_hull_meV_per_atom": 65, "magnetic_order": "none"}, "notes_on_the_results": {"notes": ["As cut, the slab seems to have an electric field inside, from a polar cut or from charge that passes between its sides, and it wasn't relaxed. Another termination of this face needn't have one. Such a field tilts a slab's levels, and makes its energy depend on its thickness. So its figures are unreliable, and none is given as a value.", "The cut breaks 6.5 Ge–Te (2.81 to 3.04 Å) and 3.2 Ge–Se (2.61 to 2.66 Å) bonds per nm², besides 11.9 Ge–Se (3.21 to 3.24 Å) contacts, for the two new faces together.", "The remaining notes are on the crystal's structure and ground state.", "In r²SCAN+rVV10, a gap as narrow as this crystal's is often half the real one, or less."], "on_the_method": {"known_error": "None applies, since it gives no value."}}, "run_times": {"this_property": ["The learned potential PET-OMat, first guess at the structure, which DFT may not use (8 atoms): 8 s on 4 vCPUs (AMD EPYC).", "The learned potential PET-OMat, screening and relaxations of candidate slabs, 5 runs (at most 128 atoms): from 45 s (1 face) to 3.8 min (12 faces) on 16 vCPUs, summing to 8.7 min.", "r²SCAN+rVV10 single point, 21 runs: from 10 s (8 atoms, 168 k-points) to 3.8 min (80 atoms, 35 k-points, cell with vacuum) on 16 vCPUs (AMD EPYC), summing to 23 min.", "r²SCAN+rVV10 single point, 5 runs: from 17 s (8 atoms, 150 k-points) to 31 s (8 atoms, 210 k-points) on 4 vCPUs (AMD EPYC), summing to 2.0 min.", "r²SCAN+rVV10 relaxation in a fixed cell, 2 runs (12 k-points, cell with vacuum, 6 steps): 43 s (24 atoms) and 43 s (40 atoms) on 16 vCPUs (AMD EPYC).", "r²SCAN+rVV10 single point with band energies (40 atoms, 20 k-points, bands at 29 k-points, cell with vacuum): 91 s on 16 vCPUs (AMD EPYC).", "r²SCAN+rVV10 single point with band energies (8 atoms, 108 k-points, bands at 1 k-point): 10 s on 4 vCPUs (AMD EPYC).", "HSE06 single point with band energies, 3 runs (8 atoms, 108 k-points, bands at 3 k-points): 34 to 50 s each on 16 vCPUs (AMD EPYC), summing to 2.2 min.", "HSE06 single point (24 atoms, 6 k-points, cell with vacuum): 8.5 min on 16 vCPUs (AMD EPYC).", "Together these used 12 vCPU-hours.", "These runs were for 9 cuts of its faces together."]}}